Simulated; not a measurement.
{"conductor": "TiSi2 (C54)", "space_group": "Fddd", "boundary": "(011) twin boundary", "disorientation_deg": 88, "guest": "C in place of Si", "series": ["The resistance that guests add to the (011) twin boundary of TiSi2 (C54)", "The resistance that C adds to conductors' grain boundaries"], "method": "Landauer transmission at zero bias between two semi-infinite perfect crystals, from plane-wave PAW DFT in our DFT code, in r²SCAN, PBEsol and LAK (the meta-GGA of Lebeda, Aschebrock and Kümmel), all on one structure. The junction's potential comes from a slab of 98 atoms, with about 15 Å or more of each crystal, k-points that span 38 Å or more, a Gaussian smearing of 0.1 eV and no search for lower electronic states. The program then solved that slab again with Fermi–Dirac occupations at 300 K, on k-points that it chose for an error of 1% in the resistance (420 inequivalent ones in r²SCAN, where the table of runs counts the first run's). Each crystal's potential comes from a bulk run of its own. The plane waves fade out smoothly around 390 eV in r²SCAN, 390 eV in PBEsol and 570 eV in LAK. The conductance per area, G, is averaged over the electrons' energies at 300 K, with the atoms at rest, and is summed over 1,397 inequivalent k-points in r²SCAN, which the program refined. With G₁ and G₂ the perfect crystals' ballistic conductances, the specific resistance is 1/G − (1/G₁ + 1/G₂)/2, a formula that takes the arriving electrons' directions to be randomised. 1 fΩ m² is 10⁻¹⁵ Ω m². Those sizes and methods are of the cell with 3.53 guests per nm². The clean boundary has the same cutoffs, in its own repeat.", "structure_found_by": "The clean boundary is flat, ordered and at 0 K. 1,394 trials on interatomic potentials, ranked by the learned potential PET-MAD, proposed its forms, at the crystal's own composition. r²SCAN relaxed the best in a periodic bicrystal, whose boundaries are about 12 Å apart, and this is the lowest that ended soundly, or the simplest that ties with it. It was then set between two perfect crystals at r²SCAN's lattice, which were held at the offset of that bicrystal's grains, and r²SCAN relaxed the 19 Å between them again, in a slab with about 7 Å or more of each. At 0.88 guests per nm², a learned potential proposed the guest's sites, r²SCAN relaxed 3 of them, and the lowest sound one was taken. Each denser cell starts from that site in a smaller repeat, with no new search, so it needn't be the lowest form at its coverage, and whether it would form wasn't calculated. Every cell was relaxed as a bicrystal with guests at one of its two boundaries, whose grains could part and slide, and then between perfect crystals as the clean one was. The guests are an ordered array, and not a random one. The dilute guest had no moment over 0.1 μB, so no cell has spin.", "tests": "On 15 ordered grain boundaries in 11 conductors, 25 Å of each crystal in the slab changed the resistance by at most 0.5%. Relaxing a region about 10 Å thicker around each of those boundaries changed its resistance by at most 2%. As a second code, SIESTA with TBtrans repeated 200 of our smaller ordered boundaries in PBEsol, on the same structures and by the same formula. Of those, 95 had a guest, and 183 were drawn at random. It gave no result on 2 more. Our DFT code's whole resistance differed from SIESTA's by a median 1.3%, and by at most 20%. In seven null tests, in which the guest was the host's own atom in a shaken supercell, the resistance came within 1.5% of the clean boundary's, and our margin for a real change is twice that. Without the refined run, what the guests add in the main method moved by a median 0.2% of the clean boundary's resistance, and by at most 3%, in 51 cells of 19 cases. A null test at copper's coherent twin was then 3.6% off, so without that run the margin is 7% at a boundary that reflects under a tenth.", "lab_check": "We found no usable measurement of what a known amount of an impurity adds to a boundary's resistance. On elemental metals' clean boundaries this method missed its lab check, as in earlier studies, since real polycrystals resisted up to several times as much.", "the_dilute_site": {"about": "In r²SCAN, PBEsol and RPBE, on r²SCAN's structures, scaled to each method's lattice, at a fixed length and at 0 K. A negative energy favours the boundary over the guest's lowest such site in the bulk. In 20 tests, twice the area moved such an energy by about 0.04 eV on average (3 to 6% of the mean size), and by 0.2 eV at most. The lab check above isn't of these energies.", "sort": "in place of Si", "distance_from_the_boundary's_plane_A": 0.99, "segregation_energy_eV": {"r²SCAN": -0.54, "PBEsol": -0.78, "RPBE": -0.6}}, "by_coverage": [{"guests_per_nm2": 0.88, "guests'_spacing_along_their_rows_and_between_those_A": [11.2, 10.1], "doubts": ["Some of these results are doubtful; see the notes after them."], "results": {"r²SCAN": {"specific_resistance_fOhm_m2": 0.866, "conductance_per_fOhm_m2": 0.3998, "perfect_crystal's_ballistic_conductance_per_fOhm_m2": 0.611, "percent_of_channels_reflected": 34.6, "program's_estimate_of_the_k_sum's_error_in_the_conductance_percent": 0.8}, "PBEsol": {"specific_resistance_fOhm_m2": 0.814, "conductance_per_fOhm_m2": 0.4081, "perfect_crystal's_ballistic_conductance_per_fOhm_m2": 0.611, "percent_of_channels_reflected": 33.2, "program's_estimate_of_the_k_sum's_error_in_the_conductance_percent": 0.7}, "LAK": {"specific_resistance_fOhm_m2": 0.85, "conductance_per_fOhm_m2": 0.404, "perfect_crystal's_ballistic_conductance_per_fOhm_m2": 0.615, "percent_of_channels_reflected": 34.3, "program's_estimate_of_the_k_sum's_error_in_the_conductance_percent": 0.6}}, "clean_boundary's_specific_resistance_fOhm_m2": {"r²SCAN": 0.824, "PBEsol": 0.778, "LAK": 0.81}, "added_resistance_fOhm_m2": {"r²SCAN": 0.042, "PBEsol": 0.036, "LAK": 0.039}, "added_as_percent_of_the_clean": {"r²SCAN": 5, "PBEsol": 5, "LAK": 5}, "agreement": "All 3 methods with a value have it raise the resistance, by 5%.", "in_r²SCAN": {"guest's_neighbours_within_1.25_times_its_shortest_bonds_A": {"Si": [1.92, 2.15], "Ti": [2.4, 2.51]}, "widening_over_the_clean_boundary_A": -0.05, "grains'_slide_from_the_start_A": 0.01, "largest_change_in_a_distance_under_3.5_A_from_the_start_A": 0.02, "guest's_Bader_charge_e": -1.86}, "notes_on_the_results": {"doubts": ["In LAK this cell or the clean one lacks the second, refined self-consistent run, so their difference is less sure."]}}, {"guests_per_nm2": 3.53, "guests'_spacing_along_their_rows_and_between_those_A": [4.8, 5.9], "results": {"r²SCAN": {"specific_resistance_fOhm_m2": 0.997, "conductance_per_fOhm_m2": 0.3801, "perfect_crystal's_ballistic_conductance_per_fOhm_m2": 0.612, "percent_of_channels_reflected": 37.9, "program's_estimate_of_the_k_sum's_error_in_the_conductance_percent": 0.6}, "PBEsol": {"specific_resistance_fOhm_m2": 0.931, "conductance_per_fOhm_m2": 0.3897, "perfect_crystal's_ballistic_conductance_per_fOhm_m2": 0.612, "percent_of_channels_reflected": 36.3, "program's_estimate_of_the_k_sum's_error_in_the_conductance_percent": 0.7}, "LAK": {"specific_resistance_fOhm_m2": 0.983, "conductance_per_fOhm_m2": 0.3838, "perfect_crystal's_ballistic_conductance_per_fOhm_m2": 0.616, "percent_of_channels_reflected": 37.7, "program's_estimate_of_the_k_sum's_error_in_the_conductance_percent": 0.6}}, "clean_boundary's_specific_resistance_fOhm_m2": {"r²SCAN": 0.824, "PBEsol": 0.778, "LAK": 0.81}, "added_resistance_fOhm_m2": {"r²SCAN": 0.174, "PBEsol": 0.153, "LAK": 0.173}, "added_as_percent_of_the_clean": {"r²SCAN": 21, "PBEsol": 20, "LAK": 21}, "agreement": "All 3 methods with a value have it raise the resistance, by 20% to 21%.", "in_r²SCAN": {"guest's_neighbours_within_1.25_times_its_shortest_bonds_A": {"Si": [1.91, 2.16], "Ti": [2.37, 2.49]}, "widening_over_the_clean_boundary_A": -0.21, "grains'_slide_from_the_start_A": 0.11, "largest_change_in_a_distance_under_3.5_A_from_the_start_A": 0.17, "guest's_Bader_charge_e": -1.85}}], "the_boundary": {"about": "In r²SCAN, for the clean boundary in the periodic bicrystal. A bond joins unlike atoms within 3.47 Å. An atom is disturbed if its neighbours lie, as a root mean square, over a tenth of the shortest bond from their places in either grain.", "lattice_constants_A": [4.779, 8.228, 8.521], "energy_J_m2": 0.273, "excess_volume_A3_per_A2": 0.12, "repeat's_area_A2": 28.3, "the_boundary's_plane_is": "a mirror", "disturbed_atoms_per_nm2": 35.3, "net_bonds_missing_per_nm2": 0.0, "shortest_distances_A": {"bicrystal": {"Si–Si": 2.31, "Si–Ti": 2.48, "Ti–Ti": 3.18}, "bulk": {"Si–Si": 2.52, "Si–Ti": 2.55, "Ti–Ti": 3.19}}}, "structure_at_3.53_guests_per_nm2": {"guest's_place_among_the_atoms_between_counted_from_0": 17, "repeat_in_the_plane_A": [[4.7789, 0.0, 0.0], [0.0, 5.9227, 0.0]], "lower_crystal": {"fills_the_heights_below_A": 2.541, "vectors_A": [[-4.7789, 0.0, 0.0], [0.0, -5.9227, 0.0], [2.3894, 2.8576, 2.9596]], "atoms_A": [["Ti", 4.186, 1.481, 5.982], ["Ti", 2.992, 1.584, 3.022], ["Si", 1.797, 0.759, -0.899], ["Si", 1.797, 2.617, 1.024], ["Si", 2.992, -0.345, 1.024], ["Si", 2.992, 3.513, 5.02]]}, "atoms_between_A": [["Ti", 1.795, 4.545, 3.025], ["Ti", 2.994, 1.584, 3.022], ["Si", 4.182, 5.474, 3.988], ["Si", 0.603, 2.512, 3.984], ["Si", 2.994, 3.508, 5.02], ["Si", 1.797, 0.553, 5.018], ["Ti", 0.605, 4.438, 5.968], ["Ti", 4.191, 1.474, 5.979], ["Si", 2.976, 5.37, 6.944], ["Si", 1.788, 2.393, 6.957], ["Si", 4.196, 3.435, 7.93], ["Si", 0.58, 0.407, 7.979], ["Ti", 3.01, 1.457, 8.976], ["Ti", 1.812, 4.292, 8.998], ["Si", 0.576, 2.32, 9.873], ["Si", 4.034, 5.149, 9.977], ["Si", 1.672, 0.35, 10.69], ["C", 3.017, 3.453, 10.856], ["Ti", 4.043, 1.373, 11.767], ["Ti", 0.642, 4.23, 11.791], ["Si", 2.984, 3.444, 12.766], ["Si", 1.717, 0.384, 12.959], ["Si", 0.558, 2.395, 13.746], ["Si", 4.151, 5.362, 13.76], ["Ti", 2.966, 1.501, 14.756], ["Ti", 1.758, 4.424, 14.765], ["Si", 4.156, 3.517, 15.715], ["Si", 0.565, 0.537, 15.731], ["Si", 1.761, 2.499, 16.76], ["Si", 2.958, 5.461, 16.762], ["Ti", 0.566, 4.535, 17.717], ["Ti", 4.152, 1.577, 17.718], ["Si", 2.957, 3.607, 18.677], ["Si", 1.758, 0.645, 18.68], ["Si", 4.15, 5.57, 19.713], ["Si", 0.566, 2.61, 19.713], ["Ti", 2.957, 1.679, 20.676], ["Ti", 1.76, 4.642, 20.675]], "upper_crystal": {"fills_the_heights_above_A": 21.157, "vectors_A": [[4.7789, 0.0, 0.0], [0.0, 5.9227, 0.0], [-2.3894, -2.8576, 2.9596]], "atoms_A": [["Ti", 0.567, 4.54, 17.716], ["Ti", 1.762, 4.436, 14.756], ["Si", 2.956, 5.261, 10.835], ["Si", 2.956, 3.404, 12.759], ["Si", 1.762, 6.365, 12.759], ["Si", 1.762, 2.507, 16.754]]}}, "run_times": ["r²SCAN relaxation between two leads, in our DFT code, 3 runs (66 to 264 atoms): 9 to 23 s each on one H200.", "r²SCAN relaxation of a bicrystal and its third vector, in our DFT code, 2 runs (192 atoms): 12 to 21 s each on one H200.", "r²SCAN transmission in our DFT code, 3 runs (98 to 392 atoms): 89 to 2,869 s each on one H200.", "PBEsol transmission in our DFT code, 3 runs (98 to 392 atoms): 95 to 2,497 s each on one H200.", "transmission in our DFT code, with no result as it passed its time limit: 7,204 s on one H200.", "LAK transmission in our DFT code, in which at least one calculation stopped for want of memory (392 atoms): 886 s on 32 vCPUs (AMD EPYC).", "LAK transmission in our DFT code, 3 runs (98 to 392 atoms): 135 to 807 s each on one H200.", "r²SCAN relaxation of a bicrystal and its third vector, in our DFT code, 2 runs (48 atoms): 20 to 47 s each on 16 vCPUs (AMD EPYC)."]}